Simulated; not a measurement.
{"title": "S (adatom) + Ge (top layer) → S (top layer) + Ge (adatom), on Ge(001)-2×1, with its path", "sort": "an adatom's exchange into the top layer", "process": "epitaxy on Ge from the vapour, or its doping, pretreatment or contamination", "equation": "S (adatom) + Ge (top layer) → S (top layer) + Ge (adatom)", "surface": "Ge(001)-2×1: rows of dimers, eight to a cell. It is clean. Before the step it holds one adatom, in the lowest place that was found outside the top layer. The displaced atom ends wherever the lowest path that was found leaves it, which needn't be its own lowest place.", "series": [{"series": "an adatom's exchange into the top layer, as the dopant changes (crystal: Ge; face: (001)-2×1; cover: none)", "what_changes": "the dopant", "here": "S"}, {"series": "an adatom's exchange into the top layer, as the crystal changes (dopant: S; face: (001)-2×1; cover: none)", "what_changes": "the crystal", "here": "Ge"}], "method": {"slab": "The slab has 7 atomic layers, and was built at the bulk's r²SCAN+rVV10 lattice constants. Its lowest two layers are held, as is the underside's ending of H. The top's reconstruction and cover were chosen, and weren't tested against others. For this record DFT relaxed all but the 64 held atoms of the slab's 145 (Ge₁₁₂H₃₂S), in a periodic cell of 16.00 by 16.00 Å at 90° (2.56 nm²) that is 25 Å high.", "dft": "Plane-wave PAW DFT in our DFT code, with a cutoff of 510 eV (around which the plane waves fade out), the single k-point (0.25, 0.25), Gaussian smearing of 0.02 eV and a dipole correction. Structures were converged on r²SCAN+rVV10's own forces, to 0.03 eV/Å unless a doubt says otherwise, by our optimiser, in which a learned potential only chooses the next point. Each energy is then a single point with a search for lower electronic states, magnetic ones included. The values in HSE06-D3(BJ), rev-vdW-DF2 and RPBE are such single points on r²SCAN+rVV10's structures, and not those methods' own minima or saddles. RPBE has no dispersion term, so can put a state that dispersion binds, as it does a large adsorbed molecule, far too high.", "search": "Paths were searched with the potential PET-MAD (PET-MAD-S 1.6, learned from r²SCAN without spin), with D3(BJ) added. It relaxed 32 chains of images to 8 given ends, and found 31 paths, repeats included. 7 of the lowest paths were then tried in DFT. The record gives one that runs downhill from the gas if there is one, and otherwise the lowest, preferring those without side reactions. Each saddle has a negative curvature in DFT, and was followed down on both sides. A lower path, or another reaction altogether, may exist.", "zero_point_terms": "They are harmonic, from the vibrations of 5 atoms at and around the reacting bonds, with all the others held. Each is for r²SCAN+rVV10's own states, and needn't suit a method whose value is between others. ", "warnings": "The optimiser's points go through the program's interface for dynamics, which can warn of a trajectory's energy whenever the search jumps to an unrelated structure. A real change of electronic state at a given structure shows against its single point, and is then listed as a doubt."}, "known_errors": ["This sort of step hasn't been checked against measurements. Where 17 of our saddles' energies from the gas were set against experiments, mostly for small molecules on silicon and metals, r²SCAN+rVV10 was off by 0.38 eV on average (70% of their mean size), and too low in 16. On the same structures the error was 0.30 eV (55%) in rev-vdW-DF2, 0.28 eV (51%) in RPBE.", "In 94 random steps of this kind, a second search with two to four times the tries found a path more than 0.1 eV lower, or one with no barrier, in 6, where barriers averaged 1.0 eV. Six slower ones hadn't ended, and neither search can find a mechanism that wasn't among its routes.", "On our structures, mostly of non-metals, VASP's single points repeated 133 of r²SCAN+rVV10's barriers to 0.008 eV on average (1% of their mean size), and 159 reaction energies to 0.012 eV (1%). A finer k-mesh moved such values by under 0.01 eV on average (under 1%), and by 0.17 eV at most.", "Energies are electronic ones, extrapolated to no smearing, with no zero-point, thermal or entropy terms and no spin–orbit coupling. They hold for this slab and coverage, and the slab's size wasn't varied for this case."], "reacting_bonds": {"site_and_mechanism": "the S adatom takes a top Ge atom's place, and pushes it out onto the surface"}, "outcome": "Three saddles were found on the path.", "values": [{"quantity": "barrier", "definition": "The energy of saddle 2 less that of the surface before the step. It's the path's largest rise from a minimum to a later saddle.", "eV": {"r²SCAN+rVV10": 1.16, "HSE06-D3(BJ)": 1.21, "rev-vdW-DF2": 0.93, "RPBE": 0.98}, "agreement": "The slab's 3 methods with dispersion span 0.28 eV, or 24% of r²SCAN+rVV10's value.", "zero_point_term_to_add_eV": {"r²SCAN+rVV10": -0.03}}, {"quantity": "reverse barrier", "definition": "The energy of saddle 2 less that of intermediate 2. It's the largest such rise on the way back from the path's end.", "eV": {"r²SCAN+rVV10": 0.72, "HSE06-D3(BJ)": 0.87, "rev-vdW-DF2": 0.7, "RPBE": 0.68}, "agreement": "The slab's 3 methods with dispersion span 0.17 eV, or 24% of r²SCAN+rVV10's value.", "zero_point_term_to_add_eV": {"r²SCAN+rVV10": -0.01}}, {"quantity": "reaction energy", "definition": "The energy of the path's end less that of the surface before the step. It's negative where the step releases energy. The product is the minimum in which this path ends, and may not be the lowest.", "eV": {"r²SCAN+rVV10": 0.63, "HSE06-D3(BJ)": 0.53, "rev-vdW-DF2": 0.24, "RPBE": 0.33}, "agreement": "The slab's 3 methods with dispersion agree on the sign, and span 0.39 eV, or 62% of r²SCAN+rVV10's value. RPBE, without dispersion, has the same sign as r²SCAN+rVV10.", "zero_point_term_to_add_eV": {"r²SCAN+rVV10": -0.02}}, {"quantity": "reaction energy to the lowest product found", "definition": "The same equation's energy, to the lowest product of a separate search over sites and conformers, which a learned potential proposed and DFT relaxed. No path to that product was calculated. This case's series take this value. In it Ge16 is bonded to Ge1, Ge29 and Ge13; S145 is bonded to Ge28, Ge32 and Ge15.", "eV": {"r²SCAN+rVV10": 0.07, "HSE06-D3(BJ)": 0.12, "rev-vdW-DF2": -0.24, "RPBE": -0.16}, "agreement": "The slab's 3 methods with dispersion disagree on the sign, and span 0.36 eV. RPBE, without dispersion, has the opposite sign to r²SCAN+rVV10."}], "rate_constants": {"about": "log₁₀ of rates in s⁻¹ over one saddle at one site, by harmonic transition-state theory. Each takes its method's energies, and r²SCAN+rVV10's quantum vibrations of the atoms that the zero-point terms cover, with those under 50 cm⁻¹ raised to that. The spread is that of the methods with dispersion. It isn't the whole error, since tunnelling, other paths, anharmonic motion and the other atoms' entropy are left out. None is given where a barrier is too low for the theory, or from a molecule that the method binds by under 3kT. They haven't been checked against measurements, and aren't rates of growth or etching.", "tables": [{"of": "From the surface before the step over saddle 2.", "rates": [{"celsius": 300, "log10_per_second": {"r²SCAN+rVV10": 3.1, "HSE06-D3(BJ)": 2.7, "rev-vdW-DF2": 5.1, "RPBE": 4.7}, "spread_in_decades": 2.4}, {"celsius": 400, "log10_per_second": {"r²SCAN+rVV10": 4.7, "HSE06-D3(BJ)": 4.3, "rev-vdW-DF2": 6.3, "RPBE": 6.0}, "spread_in_decades": 2.0}, {"celsius": 500, "log10_per_second": {"r²SCAN+rVV10": 5.8, "HSE06-D3(BJ)": 5.4, "rev-vdW-DF2": 7.2, "RPBE": 6.9}, "spread_in_decades": 1.8}]}, {"of": "Backwards from intermediate 2 over saddle 2.", "rates": [{"celsius": 300, "log10_per_second": {"r²SCAN+rVV10": 6.5, "HSE06-D3(BJ)": 5.2, "rev-vdW-DF2": 6.6, "RPBE": 6.9}, "spread_in_decades": 1.4}, {"celsius": 400, "log10_per_second": {"r²SCAN+rVV10": 7.4, "HSE06-D3(BJ)": 6.3, "rev-vdW-DF2": 7.5, "RPBE": 7.7}, "spread_in_decades": 1.2}, {"celsius": 500, "log10_per_second": {"r²SCAN+rVV10": 8.1, "HSE06-D3(BJ)": 7.2, "rev-vdW-DF2": 8.2, "RPBE": 8.4}, "spread_in_decades": 1.0}]}]}, "states": {"about": "All of these are r²SCAN+rVV10's, unless a key names another method. An atom's number is its place in the cell, and a bonded neighbour is any atom within about 1.3 times the sum of the covalent radii, which at a saddle can be a mere contact. Energies count from the surface before the step, with any arriving gas far away. An imaginary wavenumber is from DFT's curvature along a direction that the optimiser's model gave, so its size is a lower limit. Bader's charges are left out where their basins were doubtful, and on a slab with covalent bonds between like atoms, where their signs can mislead. Löwdin's are on another scale, and are too positive by the electrons that their orbitals miss, as their mean shows. Atoms' moments are Hirshfeld's. A slab's gap and edges are those of the whole thin slab at its k-points, surface states and underside included, so they aren't the material's own. Those points omit Γ, so they can overstate even the slab's gap, and serve only to compare states. The dipole is the whole cell's, and is positive where its positive end is on top.", "in_order": [{"state": "the surface before the step", "is": "a minimum", "energy_eV": 0.0, "bonded_neighbours_Å": {"S145": "Ge15 2.25, Ge16 2.30", "Ge16": "S145 2.30, Ge15 2.43, Ge32 2.46, Ge28 2.46"}, "loewdin_charges_e": {"S145": -0.25, "Ge16": 0.15, "mean of all atoms": 0.03}, "gap_eV": {"r²SCAN+rVV10": 0.71, "HSE06-D3(BJ)": 1.06}, "band_edges_from_the_vacuum_eV": {"r²SCAN+rVV10": {"highest_filled": -5.21, "lowest_empty": -4.5}, "HSE06-D3(BJ)": {"highest_filled": -5.31, "lowest_empty": -4.26}}, "dipole_e_Å": -0.26}, {"state": "the path's start", "is": "a minimum", "energy_eV": 0.0}, {"state": "saddle 1", "is": "a saddle", "energy_eV": 1.02, "imaginary_wavenumber_per_cm": 27, "bonded_neighbours_Å": {"S145": "Ge16 2.09", "Ge16": "S145 2.09, Ge28 2.49, Ge32 2.49, Ge15 2.57"}, "loewdin_charges_e": {"S145": -0.43, "Ge16": 0.28, "mean of all atoms": 0.03}, "gap_eV": {"r²SCAN+rVV10": 0.56, "HSE06-D3(BJ)": 0.98}, "dipole_e_Å": -0.6, "other_bonds_since_the_reactants": "Ge15–S145 parted"}, {"state": "intermediate 1", "is": "a minimum", "energy_eV": 1.0, "other_bonds_since_the_reactants": "Ge15–S145 parted"}, {"state": "saddle 2", "is": "a saddle", "energy_eV": 1.16, "imaginary_wavenumber_per_cm": 66, "bonded_neighbours_Å": {"S145": "Ge16 2.13", "Ge16": "S145 2.13, Ge28 2.46, Ge32 2.57, Ge15 2.58"}, "loewdin_charges_e": {"S145": -0.29, "Ge16": 0.25, "mean of all atoms": 0.03}, "moments_muB": {"cell": 0.0, "Ge15": -0.39, "S145": 0.33}, "gap_eV": {"r²SCAN+rVV10": 0.52, "HSE06-D3(BJ)": 0.83}, "dipole_e_Å": -0.26, "other_bonds_since_the_reactants": "Ge15–S145 parted"}, {"state": "intermediate 2", "is": "a minimum", "energy_eV": 0.44, "bonded_neighbours_Å": {"S145": "Ge16 2.19, Ge32 2.32", "Ge16": "S145 2.19, Ge28 2.43, Ge15 2.52, Ge32 2.95"}, "loewdin_charges_e": {"S145": -0.24, "Ge16": 0.34, "mean of all atoms": 0.03}, "gap_eV": {"r²SCAN+rVV10": 0.71, "HSE06-D3(BJ)": 1.07}, "dipole_e_Å": -0.19, "other_bonds_since_the_reactants": "Ge32–S145 formed, and Ge15–S145 parted"}, {"state": "saddle 3", "is": "a saddle", "energy_eV": 0.87, "imaginary_wavenumber_per_cm": 76, "bonded_neighbours_Å": {"S145": "Ge16 2.26, Ge32 2.30, Ge28 2.82", "Ge16": "S145 2.26, Ge15 2.46, Ge28 2.68, Ge27 2.99"}, "loewdin_charges_e": {"S145": -0.18, "Ge16": 0.21, "mean of all atoms": 0.03}, "gap_eV": {"r²SCAN+rVV10": 0.6, "HSE06-D3(BJ)": 0.92}, "dipole_e_Å": -0.13, "other_bonds_since_the_reactants": "Ge16–Ge27, Ge28–S145 and Ge32–S145 formed, and Ge15–S145 and Ge16–Ge32 parted"}, {"state": "the path's end", "is": "a minimum", "energy_eV": 0.63, "bonded_neighbours_Å": {"S145": "Ge16 2.38, Ge28 2.40, Ge32 2.40", "Ge16": "S145 2.38, Ge15 2.45, Ge27 2.85"}, "loewdin_charges_e": {"S145": -0.14, "Ge16": 0.17, "mean of all atoms": 0.03}, "gap_eV": {"r²SCAN+rVV10": 0.61, "HSE06-D3(BJ)": 0.94}, "dipole_e_Å": -0.11, "other_bonds_since_the_reactants": "Ge16–Ge27, Ge28–S145 and Ge32–S145 formed, and Ge15–S145, Ge16–Ge28 and Ge16–Ge32 parted"}]}, "structures": {"about": "Positions in Å of the reacting groups and the atoms that hold them, with the vacuum along +z. The slab is periodic in its plane, so two bonded atoms may be printed a cell apart. The minima and saddles are r²SCAN+rVV10's.", "the path's start": "Ge15 8.93 12.00 15.08; Ge16 11.36 12.00 15.13; Ge27 8.07 9.94 14.09; Ge28 11.92 9.82 14.14; Ge32 11.92 14.18 14.14; S145 10.06 12.00 17.02", "saddle 1": "Ge15 9.10 12.00 14.84; Ge16 11.59 12.00 15.46; Ge27 8.02 9.95 14.10; Ge28 11.95 9.91 14.16; Ge32 11.95 14.09 14.16; S145 11.58 12.00 17.55", "saddle 2": "Ge15 8.88 12.02 15.48; Ge16 11.45 11.93 15.22; Ge27 8.12 10.09 14.10; Ge28 11.91 9.81 14.07; Ge32 11.92 14.21 14.12; S145 12.98 12.65 16.51", "saddle 3": "Ge15 8.00 12.04 15.76; Ge16 10.30 11.18 15.71; Ge27 8.02 10.08 14.12; Ge28 11.84 9.69 14.10; Ge32 11.95 14.23 14.06; S145 12.22 12.25 15.20", "the path's end": "Ge15 7.64 12.08 15.72; Ge16 9.82 11.04 16.15; Ge27 8.09 10.08 14.11; Ge28 11.93 9.92 14.04; Ge32 11.88 14.06 14.06; S145 11.81 11.98 15.26"}, "run_times": ["relaxations with the learned potential PET-MAD and D3(BJ), 5 runs (145 atoms): 100 to 302 s each on 8 vCPUs (AMD EPYC).", "r²SCAN+rVV10 relaxation in our DFT code, with the learned potential PET-MAD choosing the steps, 10 runs (145 atoms): 132 to 350 s each on 16 vCPUs (AMD EPYC, Intel Xeon).", "r²SCAN+rVV10 single point in our DFT code, with a search for lower electronic states, 23 runs (145 atoms): 229 to 1,041 s each on 16 vCPUs (AMD EPYC, Intel Xeon, Intel Xeon 6975P-C).", "search for the step's paths with the learned potential PET-MAD and D3(BJ) (145 atoms): 8,441 s on 16 vCPUs (AMD EPYC).", "r²SCAN+rVV10 search for saddles and their ends in our DFT code, with the learned potential PET-MAD choosing the steps, 2 runs (145 atoms): 12,488 to 55,445 s each on 16 vCPUs (AMD EPYC, Intel Xeon).", "rev-vdW-DF2 single point in our DFT code, with a search for lower electronic states, 3 runs (145 atoms): 167 to 320 s each on 16 vCPUs (AMD EPYC, Intel Xeon).", "RPBE single point in our DFT code, with a search for lower electronic states, 3 runs (145 atoms): 180 to 328 s each on 16 vCPUs (Intel Xeon, Intel Xeon 6975P-C).", "HSE06-D3(BJ) single point in our DFT code, with a search for lower electronic states, 3 runs (145 atoms): 37 to 38 s each on one H100.", "rev-vdW-DF2 single points on 4 structures in our DFT code, with a search for lower electronic states (145 atoms): 1,308 s on 16 vCPUs (AMD EPYC).", "RPBE single points on 4 structures in our DFT code, with a search for lower electronic states (145 atoms): 2,651 s on 16 vCPUs (Intel Xeon).", "HSE06-D3(BJ) single points on 4 structures in our DFT code, with a search for lower electronic states (145 atoms): 155 s on one H100.", "r²SCAN+rVV10 force constants by finite differences in our DFT code, 6 runs (145 atoms): 739 to 5,497 s each on 16 vCPUs (AMD EPYC, Intel Xeon)."]}